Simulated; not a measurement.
{"formula": "HgCdTe2", "space_group": "P-4m2", "property": "point defect", "of": {"defect": "interstitial H"}, "method": {"name": "r²SCAN+rVV10 supercell at one k-point, searched from several starting structures in PBEsol, corrected for its size, and set against HSE06's band edges", "program": "VASP 6.6.1, with our DFT code for the band edges and the permittivity, and pydefect 0.10.1 for the correction", "known_error": "Hydrogen's levels were 0.07 eV from measured ones on average in eight semiconductors; formation energies were 0.5 eV off for Schottky and Frenkel pairs, nearly all in halides, and a like calculation of neutral oxygen vacancies was 0.8 eV off."}, "notes": ["Charges from +1 to −1 were calculated, in a supercell of 48 atoms whose images lie 12.2 Å apart. There, at one mean-value k-point, away from Γ, VASP relaxed ten defect structures with PBEsol, and then, with r²SCAN+rVV10, the best at each charge that the defect held. A relaxation stops, often at its first step in the second functional, once it is predicted to gain under 4 meV more in the first or 8 meV in the second, and that gain is counted. One that runs out of steps may have up to 50 meV left. The size correction (after Kumagai and Oba) uses a static permittivity of 15.3 to 17.5 by axis. Across a direct gap of only 0.34 eV that permittivity may be too large, and so the correction too small.", "H₂ is taken as no richer than at 1000 K and 1 bar, and all else is at 0 K.", "The remaining notes are on the crystal's structure and ground state.", "The ground state's two gaps alone don't show whether spin–orbit coupling has inverted the bands.", "With spin–orbit coupling a gap in r²SCAN+rVV10 is usually too narrow, unless the bands are inverted, so it needn't be nearer the real one than the gap without."], "caution": "Some of these results are doubtful; see the notes after them.", "values": {"host_band_gap_eV": 0.72, "stable_charges": [1, 0], "transition_levels": [{"charges": "+1/0", "above_valence_band_eV": 0.72, "below_conduction_band_eV": 0.0, "kind": "shallow donor"}], "formation_energy_with_fermi_level_at_valence_band_top_eV": {"+1": 1.07, "0": 1.79, "-1": 3.04}, "formation_energy_with_fermi_level_in_mid_gap_eV": 1.43, "growth_for_these_energies": {"favours_the_defect": "most", "chemical_potentials_from_elements_at_0_K_eV": {"H": -0.71}, "in_equilibrium_with": ["H₂ gas at 1000 K and 1 bar"]}}, "structure": {"cell": {"a": 4.615, "c": 6.511}, "sites": [["Hg", "1a", 0, 0, 0], ["Cd", "1c", 0.5, 0.5, 0.5], ["Te", "2g", 0, 0.5, 0.2511]], "relaxed_in": "r²SCAN+rVV10", "starting_structure": "an ordered model of a disordered alloy, made by putting other elements into a structure from the Materials Project or the Crystallography Open Database and relaxing it with the learned potential PET-OMat"}, "ground_state": {"method": "r²SCAN+rVV10", "program": "our DFT code", "energy_above_hull_meV_per_atom": 5, "magnetic_order": "none"}, "notes_on_the_results": {"notes": ["Aligned by the mean electrostatic potential, HSE06's valence-band top lies 0.21 eV below r²SCAN+rVV10's, and its conduction-band bottom 0.22 eV above r²SCAN+rVV10's, whose gap is 0.29 eV with the supercell's settings. These values leave out spin–orbit coupling, which narrows the ground state's gap by 0.24 eV. Unless it is said below, a deep level stays put while those edges move, so its depth changes by that edge's shift.", "The level (+1/0) is shallow: no deeper state of its electron was found by a search that began in PBEsol, and a hydrogen-like model with a calculated band mass of 0.063 free-electron masses binds it by under 0.01 eV. No negative state was found to be stable in the gap (though the crossing (+1/−1) lies only 0.26 eV inside the conduction band).", "At a charge of +1, it has 1 Te at 1.68 Å.", "At a charge of −1 it or the atoms near it can rearrange, but the best such structure that was found misses being stable by 0.53 eV where it comes nearest: it has 2 Cd at 1.90 to 1.98 Å, and 2 Cd atoms have moved 0.7 to 0.8 Å towards it.", "Only its likeliest places were calculated, so a lower one may have been missed. With so narrow a gap in r²SCAN the bands are far from parabolic, so the band mass is rough, and so is a shallow level's depth. Only the nearest neighbours are listed, so longer bonds may be left out.", "Another form of this crystal is 1 meV per atom lower, so this one may be unstable to a distortion that this supercell can't hold.", "The remaining notes are on the crystal's structure and ground state.", "In r²SCAN+rVV10, a gap as narrow as this crystal's is often half the real one, or less."]}, "run_times": {"this_property": ["Our DFT code, r²SCAN single point, 2 runs (4 atoms): 6 s (64 k-points) and 9 s (256 k-points) on 4 vCPUs (AMD EPYC).", "Our DFT code, r²SCAN single point with band energies, 4 runs (4 atoms): from 7 s (150 k-points, bands at 3 k-points) to 12 s (150 k-points, bands at 90 k-points) on 4 vCPUs (AMD EPYC), summing to 34 s.", "Our DFT code, HSE06 single point (4 atoms, 108 k-points): 16 s on 16 vCPUs (AMD EPYC).", "Our DFT code, r²SCAN DFPT Γ-point phonons, permittivity and Born charges with their ground state (4 atoms, 256 k-points, 1,372-point k-mesh for the density and further k-points of its own for the field's response): 25 s on 16 vCPUs (AMD EPYC).", "pydefect, finite-size charge corrections, 10 runs: 2 s each on 4 vCPUs (AMD EPYC), summing to 20 s.", "Its runs, timed or not, include those on the perfect crystal, and any on an element, but not those behind its hull of competing phases."]}}